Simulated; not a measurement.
{"formula": "Sr3PrRhO6", "space_group": "R-3c", "property": "band gap", "method": {"name": "HSE06, without phonons or spin–orbit coupling", "program": "our DFT code", "known_error": "In our tests on 13 compounds of Ru, Rh or Os without moments, to which it gave under 2.3 eV, HSE06's gap was always wider than the measured one, by 0.35 eV on average."}, "notes": ["If this gap lies between the filled and the empty d levels of Rh, excitations within that shell can absorb light far below it.", "HSE06's band edges were sought on its k-mesh, at points where the ground state's bands lie at or near their edges, and where its own levels pointed to a narrower gap. So a place that symmetry doesn't fix is usually taken from those bands, and is only rough.", "Real 4f levels can lie within the gap, and absorb light below it.", "Coordinates of k are in the reciprocal axes of the conventional cell.", "The remaining notes are on the crystal's structure and ground state.", "Pr is calculated as trivalent, with its 4f electrons held in the core, so their moment and levels are left out. Its PAW file is pslibrary's, regenerated with an added f projector that was set by agreement with VASP.", "Pr's filled 4f level can really lie above the anions' bands, and narrow the gap greatly. Pr₂O₃'s measured optical gap is 3.9 eV (quoted by Boust et al., arXiv:2110.00400), while in our test HSE06 gave 5.3 with Pr's 4f shell frozen."], "values": {"band_gap_eV": 3.8, "gap_type": "indirect", "valence_top_at": "zone-boundary point k = (0.5, 0.5, 0)", "conduction_bottom_at": "near k = (0.57, 0, 0.25)", "least_direct_gap_eV": 3.85, "least_direct_gap_at": "zone-boundary point k = (0.5, 0.5, 0)"}, "structure": {"cell": {"a": 9.83, "c": 11.635}, "sites": [["Sr", "18e", 0.3706, 0, 0.25], ["Pr", "6a", 0, 0, 0.25], ["Rh", "6b", 0, 0, 0], ["O", "36f", 0.0248, 0.1842, 0.3939]], "relaxed_in": "r²SCAN", "starting_structure": "a guess, made by putting other elements into another crystal's structure, and relaxing or resizing it with learned potentials"}, "ground_state": {"method": "r²SCAN", "program": "our DFT code", "energy_above_hull_meV_per_atom": 0, "band_gap_eV": 2.35, "magnetic_order_without_4f_moments": "none"}, "run_times": {"this_property": ["Our DFT code, HSE06 single point with band energies (22 atoms, 32 k-points, bands at 1 k-point): 63 s on 16 vCPUs (Intel Xeon)."]}}